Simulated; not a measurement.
{"formula": "LaFe2B2", "space_group": "I4/mmm", "property": "plasma frequency and Fermi velocity", "method": {"name": "r²SCAN", "program": "The DFT code and BoltzTraP2 26.3.1", "known_error": "In our tests on 28 metals, its plasma frequencies missed the measured ones by 13% in the median and were mostly too high, most of all in the magnets Fe and FeSn, at 1.7 and 2.6 times the measured."}, "notes": ["BoltzTraP2 interpolated the bands from 355 irreducible k-points. The sums over the Fermi surface are at 300 K, without spin–orbit coupling. The plasma frequency is Drude's, unscreened. All electrons are taken to have one mean free path λ, which isn't calculated. Correlations that make electrons heavier are left out.", "These are the figures of the magnetic order that is given, and can change much with that order.", "The remaining notes are on the crystal's structure and ground state.", "r²SCAN puts the magnetic metals Cr, Fe and Co too low in energy beside many of their compounds, so one that has been made can seem unstable, most of all where that element is among its competing phases.", "r²SCAN can give a metal moments that are too large, or that the real one lacks, and can choose the wrong order."], "caution": "The crystal's structure or ground state is in some doubt; see the notes after the results.", "structure": {"cell": {"a": 3.583, "c": 10.656}, "sites": [["La", "2a", 0, 0, 0], ["Fe", "4d", 0, 0.5, 0.25], ["B", "4e", 0, 0, 0.3364]], "relaxed_in": "r²SCAN", "starting_structure": "a calculated one from the Alexandria database"}, "values": {"plasma_frequency_eV": 2.74, "rms_fermi_velocity_1e5_m_per_s": 3.02, "resistivity_times_mean_free_path_1e-16_ohm_m2": 20.4, "lowest_plasma_frequency_eV": 2.43, "highest_plasma_frequency_eV": 2.89, "resistivity_times_mean_free_path_along_best_axis_1e-16_ohm_m2": 17.9, "resistivity_times_mean_free_path_along_worst_axis_1e-16_ohm_m2": 28.0}, "ground_state": {"method": "r²SCAN", "program": "dft", "energy_above_hull_meV_per_atom": 70, "magnetic_order": "antiferromagnetic"}, "notes_on_the_results": {"notes": ["The plasma frequency is 2.89 eV in the ab plane and 2.43 along c, with a root mean square of 2.74. On their own k-mesh, these sums have 0.43 states per eV and atom at the Fermi level.", "The resistivity times λ is 17.9 × 10⁻¹⁶ Ω m² in the ab plane and 28.0 along c, with a harmonic mean of 20.4.", "The remaining notes are on the crystal's structure and ground state.", "Learned potentials relaxed some other structures of this formula and put them higher, and DFT didn't calculate them, so one may still be lower."]}, "run_times": {"this_property": ["r²SCAN single point with band energies, 5 runs (10 atoms, 784 k-points, spin-polarised): from 10 s (bands at 60 k-points) to 22 s (bands at 320 k-points) on 16 vCPUs, summing to 89 s.", "BoltzTraP2, band interpolation and Boltzmann transport, 3 runs (10 atoms): from 6 s (12 bands, 60 irreducible k-points) to 7 s (14 bands, 355 irreducible k-points) on 4 vCPUs (AMD EPYC), summing to 19 s.", "Together these used 25 vCPU-minutes."]}}